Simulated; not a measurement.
{"formula": "Ir2Cu2Zn3", "space_group": "P-1", "property": "Mössbauer parameters", "of": {"nucleus": "193Ir"}, "method": {"name": "r²SCAN", "program": "dft", "known_error": "These runs use's own PAW data, which differ from the ground state's."}, "notes": ["Spin–orbit coupling is left out, which can move the gradients at and beside Ir. In our tests it moved some heavy elements' by next to nothing, and Bi's in Bi₂Se₃ by over half."], "values": {"sites": {"Ir": {"isomer_shift_mm_per_s": -0.13, "quadrupole_splitting_mm_per_s": -0.88, "Vzz_1e21_V_per_m2": -5.48, "asymmetry": 0.52, "Vzz_axis": "at 68° to its shortest bond (to Zn)"}}}, "structure": {"cell": {"a": 4.479, "b": 4.636, "c": 4.663, "alpha": 98.44, "beta": 99.16, "gamma": 100.34}, "sites": [["Ir", "2i", 0.416, 0.8662, 0.7152], ["Cu", "2i", 0.2807, 0.5702, 0.1435], ["Zn", "1a", 0, 0, 0], ["Zn", "2i", 0.1602, 0.3054, 0.5782]], "relaxed_in": "r²SCAN", "starting_structure": "a calculated one from the Alexandria database"}, "ground_state": {"method": "r²SCAN", "program": "dft", "energy_above_hull_meV_per_atom": 89, "magnetic_order": "none"}, "notes_on_the_results": {"notes": ["The parameters are for atoms at rest. Velocities are for the γ ray of 73 keV. The splitting has the sign of eQVzz, for the ground level's tabulated quadrupole moment Q of +751 mb (Stone, IAEA, INDC(NDS)-0833, 2021).", "By Löwdin's projections in the DFT code, Ir's d orbitals hold 8.42 electrons, and dxy + dx²−y² − (dxz + dyz)/2 − dz² is +0.15, with z along the axis of Vzz. These counts move charge from anions to cations, so they compare only between sites with like neighbours, and to about 0.03 electron. A positive imbalance makes Vzz more positive, but uneven p orbitals, which aren't counted, often outweigh it.", "The isomer shift is against Ir metal, from the density at the nucleus by a straight line that is fitted to the measured shifts of 7 sites. So few sites make the known error itself unsure, and five of them are complex ions, which we calculated in salts of our own choice."]}, "run_times": {"this_property": ["r²SCAN single point with electric field gradients (7 atoms, 5,040 k-points): 71 s on 16 vCPUs (Intel Xeon).", "r²SCAN single point with electric field gradients on a coarser k-mesh as a check (7 atoms, 2,380 k-points): 45 s on 16 vCPUs (Intel Xeon).", "r²SCAN single point (7 atoms, 1,056 k-points): 33 s on 16 vCPUs (AMD EPYC).", "Together these used 40 vCPU-minutes."]}}